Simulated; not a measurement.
{"formula": "RbSrBrCl2", "space_group": "P4/mbm", "property": "Bader charges", "method": {"name": "r²SCAN+rVV10, with Bader's analysis of the density", "program": "our DFT code", "known_error": "In our tests on over 100 crystals, our DFT code's and VASP's mean charges of an element differed by 0.01 e in the median, and by about 0.3 e at most, in perchlorates, where our DFT code's match a calculation with all the electrons."}, "notes": ["A Bader charge is not an oxidation state: in a salt it's usually smaller, and in an alloy it also counts how the atoms share the space.", "Our own script averages the atoms' charges, and gives any maximum of the density on a bond between two like atoms of a non-metal or metalloid to those atoms.", "The remaining notes are on the crystal's structure and ground state.", "The gap of a halide in r²SCAN+rVV10 is typically 25 to 35% too narrow, by our tests."], "values": {"mean_charges_e": {"Rb": 0.89, "Sr": 1.6, "Br": -0.82, "Cl": -0.83}, "mean_basin_volumes_Å3": {"Rb": 31.9, "Sr": 18.3, "Br": 46.4, "Cl": 37.4}}, "structure": {"cell": {"a": 7.603, "c": 5.977}, "sites": [["Rb", "2c", 0, 0.5, 0.5], ["Sr", "2a", 0, 0, 0], ["Br", "2b", 0, 0, 0.5], ["Cl", "4g", 0.1663, 0.6663, 0]], "relaxed_in": "r²SCAN+rVV10", "starting_structure": "a calculated one, made by putting other elements into a structure from the Materials Project or the Crystallography Open Database and relaxing it with the learned potential PET-OMat"}, "ground_state": {"method": "r²SCAN+rVV10", "program": "our DFT code", "energy_above_hull_meV_per_atom": 55, "magnetic_order": "none"}, "run_times": {"this_property": ["Our DFT code, r²SCAN+rVV10 single point with Bader charges (10 atoms, 175 k-points): 33 s on 4 vCPUs (Intel Xeon)."]}}